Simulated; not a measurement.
{"formula": "SrZnS2", "space_group": "Pnma", "property": "refractive index and optical absorption", "method": {"name": "r²SCAN by independent particles, moved to HSE06's gap, without excitons, local fields, phonons or spin–orbit coupling", "program": "dft", "known_error": "In our tests on 54 crystals with direct gaps over 1.2 eV, it missed the refractive index measured below the gap by 3% on average, while Abbe numbers were about a quarter too high, and absorption near the edge was often only half the measured."}, "notes": ["The onsets share the error of HSE06's gap. In our tests on 150 semiconductors to which it gave 1 to 4 eV, HSE06 missed the measured gap by 0.3 eV on average, and was up to about 1 eV too narrow in ionic ones.", "The remaining notes are on the crystal's structure and ground state.", "The gap in r²SCAN is typically 20 to 30% too narrow, by our tests."], "structure": {"cell": {"a": 6.774, "b": 3.914, "c": 14.309}, "sites": [["Sr", "4c", 0.0612, 0.25, 0.161], ["Zn", "4c", 0.3823, 0.25, 0.9362], ["S", "4c", 0.2259, 0.25, 0.5247], ["S", "4c", 0.2493, 0.25, 0.7932]], "relaxed_in": "r²SCAN", "starting_structure": "a calculated one from the Alexandria database"}, "values": {"refractive_index_at_long_wavelengths": 2.17, "electronic_permittivity": 4.72, "refractive_index_at_589_nm": 2.25, "refractive_index_at_589_nm_by_polarisation": {"along a": 2.25, "along b": 2.27, "along c": 2.24}, "birefringence_at_long_wavelengths": 0.023, "birefringence_at_589_nm": 0.028, "abbe_number": 20, "onset_of_direct_absorption_at_1_per_μm_eV": 3.95, "onset_above_band_gap_eV": 0.21, "onset_of_direct_absorption_at_10_per_μm_eV": 4.39, "direct_absorption_at_589_nm_per_μm": 0, "efficiency_of_an_ideal_solar_cell_0.5_μm_thick_by_direct_absorption_percent": 0.1}, "ground_state": {"method": "r²SCAN", "program": "dft", "energy_above_hull_meV_per_atom": 82, "magnetic_order": "none"}, "notes_on_the_results": {"notes": ["Every transition is moved up by 0.62 eV, which makes the least direct gap 3.73 eV, as in HSE06. That is also its band gap.", "The transition across r²SCAN's least direct gap, at Γ, is forbidden or nearly so: its Kane energy 2|p|²/m is under 0.01 eV. The first transition at that point whose mean Kane energy is 1 eV or more lies 0.19 eV higher.", "Some polarisation reaches 1 per μm at 3.92 eV, and at 4.11 eV all of them do, a spread of 0.20 eV. By axis, it is first reached at 3.92 eV along a, 3.95 eV along b and 4.11 eV along c.", "Up to 11 eV, the mean ε₂, smoothed by 0.1 eV, has a peak of 8.8 at 7.3 eV."]}, "run_times": {"this_property": ["HSE06 single point with band energies (16 atoms, 18 k-points, bands at 6 k-points): 14 s on 16 vCPUs (AMD EPYC).", "r²SCAN single point with independent-particle optics (16 atoms, 40 k-points, 158 bands, k·p interpolation between the k-points): 2.0 min on 4 vCPUs (AMD EPYC).", "r²SCAN single point with independent-particle optics (16 atoms, 40 k-points, 1 k-point for the optics, 52 empty bands): 32 s on 4 vCPUs (AMD EPYC).", "Together these used 14 vCPU-minutes."]}}